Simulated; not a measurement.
{"formula": "RbPbIO6", "space_group": "P6_322", "property": "quasiparticle band gap", "method": {"name": "G₀W₀ from r²SCAN, without phonons or spin–orbit coupling, but for the values that name the coupling", "program": "dft", "known_error": "In our tests on nine simple compounds of Tl, Pb or Bi, G₀W₀ from r²SCAN was 0.3 eV too wide on average with spin–orbit coupling."}, "notes": ["For the gap with spin–orbit coupling, each band edge is moved as the coupling moves it in r²SCAN.", "Excitons absorb light below this gap: by some tens of meV in a covalent semiconductor, by up to several tenths of an eV in an oxide, and by 1 to 4 eV where molecular ions or separate groups, such as NO₂⁻ or VO₄³⁻, hold them.", "The DFT code gives the quasiparticle levels, and our own scripts extrapolate them in plane waves and k-points and interpolate them onto a denser mesh of k-points."], "values": {"band_gap_eV": 3.73, "gap_type": "indirect", "valence_top_at": "K", "conduction_bottom_at": "Γ", "least_direct_gap_eV": 3.87, "least_direct_gap_at": "Γ", "numerical_error_eV": 0.06, "quasiparticle_weight_at_valence_top": 0.74, "quasiparticle_weight_at_conduction_bottom": 0.8, "gap_between_the_same_states_in_r²SCAN_eV": 2.05, "gap_between_the_same_states_with_bare_exchange_eV": 10.4, "band_gap_with_spin_orbit_eV": 3.75, "least_direct_gap_with_spin_orbit_eV": 3.88}, "structure": {"cell": {"a": 5.469, "c": 12.496}, "sites": [["Rb", "2a", 0, 0, 0], ["Pb", "2c", "1/3", "2/3", 0.25], ["I", "2d", "1/3", "2/3", 0.75], ["O", "12i", 0.039, 0.3994, 0.8387]], "relaxed_in": "r²SCAN", "starting_structure": "a calculated one from the Materials Project"}, "ground_state": {"method": "r²SCAN", "program": "dft", "energy_above_hull_meV_per_atom": 33, "band_gap_eV": 2.05, "band_gap_with_spin_orbit_eV": 2.07, "magnetic_order": "none"}, "notes_on_the_results": {"notes": ["On 24 k-points, with the screening and the empty bands cut off at 100 eV, G₀W₀'s gap is an unconverged 3.60 eV. Extrapolating the mesh, from 9 and 24 points, changes that by −0.01 eV. Extrapolating the basis, by runs with harder PAW files and cutoffs of up to 260 eV on a coarser mesh, and by a remainder that is fitted to higher cutoffs in small cells, changes it by +0.15 eV. The numerical error is about ±0.06 eV, mostly from the basis.", "Spin–orbit coupling changes r²SCAN's gap by under 0.02 eV."]}, "run_times": {"this_property": ["G₀W₀@r²SCAN quasiparticle energies with their ground state, 4 runs (18 atoms): from 17 s (4 k-points, 811 bands, 100 eV screening cutoff) to 90 s (4 k-points, 1,642 bands, 165 eV screening cutoff) on 4 vCPUs (Intel Xeon), summing to 3.7 min.", "G₀W₀@r²SCAN quasiparticle energies with their ground state, 2 runs (18 atoms): 74 s (4 k-points, 3,166 bands, 260 eV screening cutoff) and 79 s (24 k-points, 811 bands, 100 eV screening cutoff) on 16 vCPUs (Intel Xeon).", "r²SCAN single point with band energies (18 atoms, 50 k-points, bands at 5 k-points): 14 s on 4 vCPUs (Intel Xeon).", "r²SCAN+SOC single point with band energies (18 atoms, 50 k-points, with a search for the band edges over many further k-points): 31 s on 16 vCPUs (Intel Xeon).", "Together these used 65 vCPU-minutes."]}}